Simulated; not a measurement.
{"material": "amorphous SiO₂/largely crystalline HfO₂ with an oxide layer of 75% Ge and 25% Pa", "family": "dipole layers between amorphous silica and largely crystalline hafnia", "design": {"dopant": "Pa", "codopant": "Ge", "share": 75}, "added_cations_1e14_per_cm2": {"Ge": 5.44, "Pa": 1.81}, "method": "Learned potentials made this structure. NEP89 quenched the two films, and PET-MAD relaxed them, and then, with every mass set to 25 u, melted the middle of the stack at 5000 K, held it at 3200 K for 4.5 ps, cooled it to 1400 K in 9 ps and then to 100 K, and relaxed it. r²SCAN at 500 eV (PAW, Γ point, dipole correction) then relaxed it for up to 12 steps, towards 0.12 eV/Å. Atoms tagged 0 stayed where the potentials put them, and those tagged 2 moved as one body. The undoped stacks' and crystalline oxides' values were calculated beforehand in the DFT code, with the same PAW files. A threshold shift is the vacuum step of a blank, which is the same stack with a layer of HfO₂, less this stack's.", "check_against_measurements": "This method missed its check: for six elements, differences between mean shifts were 0.32 V off, where 0.25 was allowed and predicting no change gives 0.44. That supports a large change's direction, and not its size. The other quantities are unchecked. No measured shift was compared for Ge. No measured shift was compared for Pa.", "limits": "There is no silicon channel, gate metal or fixed charge, and the layer was put at the interface by hand. The potentials have no explicit long-range electrostatics. PET-MAD's energies favour large dipoles more than r²SCAN's do, so it probably exaggerates differences between layers. The slab's free faces can set its gap. The melt's height is fixed by an assumed volume for each oxide, which the added thickness mostly repeats.", "note": "This is one small glass. Its step scatters from glass to glass by 0.6 to 1.2 V, depending on the layer, so only the mean of many is a prediction. A state's shares are as the DFT code divides it among the atoms, and another division would give other shares.", "zero_of_the_shifts": "The blank only adds HfO₂ to HfO₂, which should shift nothing, yet its vacuum step lies 0.26 ± 0.05 V from that of the stack with no layer, for an unknown cause. So the zero of these shifts is unsure by about that much, and those from the blank were mostly more negative than the measured ones. This layer's mean shift is negative from the blank and positive from the stack with no layer, so the calculation doesn't show which way it moves a threshold.", "threshold_shift_of_all_cells_V": {"mean": -0.126, "standard_error": 0.066, "cells": 125, "mean_from_the_stack_with_no_layer": 0.135}, "r2SCAN": {"vacuum_step_hafnia_less_silica_eV": -2.138, "slab_gap_eV": 3.276, "highest_filled_state_shares": {"Si": 0.02, "O": 0.9, "Hf": 0.01, "Ge": 0.0, "Pa": 0.07}, "lowest_empty_state_shares": {"Si": 0.0, "O": 0.08, "Hf": 0.0, "Ge": 0.0, "Pa": 0.91}, "threshold_shift_V": 0.872, "largest_force_left_eV_per_angstrom": 0.23, "dopants": {"Ge": {"effective_coordination_number": 3.96, "oxygen_bond_angstrom": 1.758, "share_of_its_oxygens_on_Si": 0.19, "share_of_its_oxygens_on_Hf": 0.62}, "Pa": {"effective_coordination_number": 4.64, "oxygen_bond_angstrom": 2.127, "share_of_its_oxygens_on_Si": 0.55, "share_of_its_oxygens_on_Hf": 0.45}}, "Si_O_Si_bridges": 40, "oxygens_on_one_Si": 16, "O_O_bonds": 0}, "structure_from_the_learned_potentials": {"cell_angstrom": [10.5, 10.5, 29.0], "elements": "Si O Si O O O O O O Si O O Si O O O Si O O O Si O O O Si O O O O O Si O Si Si Si Si Si Si O O O O O Si Si O O O Si O O Si O Si Si O O Si O Si O O O O Si O O O O O Si O O O O Hf O O O O Hf O O Hf O Hf Hf O O O O O Hf O Hf O Hf O Hf Hf Hf O Hf O Hf O Hf O Hf O O Hf O O Hf O Hf O O O O O O Hf Hf Hf Hf O O O O Hf O O O O O O O O O Hf O O Ge Ge O Ge O O O O O O O O Ge O O O Ge O O Pa O O Pa Ge O", "tags": "1101011001111011100000001111101011110001110010010010100110011011100100011222211212221212111121121112121222112221121122111211122112222222111122121111111111111111111111111", "positions_angstrom": [[8.068, 4.435, 15.572], [9.466, 2.724, 12.376], [9.562, 9.841, 6.365], [7.399, 7.497, 14.418], [8.583, 8.67, 5.757], [4.024, 2.627, 16.302], [1.427, 1.27, 11.976], [3.155, 3.699, 7.921], [9.185, 4.072, 5.661], [1.942, 5.455, 16.467], [3.863, 0.746, 9.136], [2.109, 9.324, 12.807], [7.396, 7.968, 9.67], [2.905, 9.26, 7.653], [4.558, 8.573, 9.328], [5.521, 2.929, 9.718], [3.408, 9.694, 9.092], [1.441, 1.63, 7.356], [7.373, 2.01, 5.84], [2.531, 6.176, 7.37], [7.741, 3.559, 6.292], [5.068, 5.57, 7.65], [2.299, 7.861, 5.43], [6.284, 1.317, 8.112], [1.732, 0.343, 13.276], [1.343, 2.825, 9.666], [8.828, 7.417, 10.273], [3.497, 2.498, 11.1], [7.679, 0.724, 12.291], [8.574, 0.166, 7.382], [6.626, 10.177, 11.603], [7.752, 3.458, 7.947], [4.559, 7.198, 10.216], [6.931, 2.537, 9.012], [4.581, 1.695, 10.261], [8.037, 2.279, 11.834], [7.122, 0.737, 6.855], [2.515, 6.272, 5.753], [0.587, 4.054, 7.376], [0.394, 0.103, 14.184], [5.378, 0.641, 11.201], [3.732, 5.874, 9.693], [2.121, 0.061, 5.452], [1.067, 1.28, 5.787], [9.853, 7.23, 11.549], [4.037, 5.784, 5.276], [10.129, 0.573, 5.453], [2.271, 9.455, 10.205], [3.575, 5.255, 8.205], [0.416, 9.106, 6.877], [9.449, 9.326, 18.888], [7.108, 8.424, 6.456], [5.587, 5.918, 12.757], [5.492, 5.781, 6.09], [1.964, 9.177, 6.327], [6.189, 6.993, 10.258], [7.233, 9.48, 10.26], [1.657, 3.068, 8.092], [7.347, 8.009, 8.016], [1.893, 2.636, 11.205], [0.928, 7.483, 11.217], [6.373, 9.893, 6.297], [1.464, 3.943, 16.973], [1.564, 3.934, 12.08], [2.217, 8.436, 11.469], [0.985, 2.749, 5.078], [1.237, 5.369, 5.205], [7.977, 2.23, 10.193], [6.233, 7.219, 5.824], [6.572, 4.59, 5.764], [0.334, 4.105, 5.775], [6.095, 8.955, 12.535], [9.099, 6.507, 18.829], [2.236, 8.225, 22.101], [0.473, 3.291, 23.916], [3.985, 7.111, 22.388], [5.731, 5.704, 21.902], [0.575, 1.289, 20.204], [4.001, 1.622, 20.286], [7.489, 0.484, 23.853], [5.648, 0.266, 19.846], [3.981, 3.295, 23.915], [0.48, 0.482, 23.859], [3.979, 1.86, 22.39], [8.396, 10.147, 15.101], [0.485, 7.108, 22.395], [9.126, 0.555, 19.777], [7.477, 3.294, 23.912], [7.422, 1.667, 20.25], [1.28, 5.712, 15.033], [4.132, 9.525, 19.739], [5.694, 1.468, 18.236], [9.227, 4.444, 23.49], [9.72, 5.767, 12.221], [4.492, 7.841, 16.621], [2.223, 0.448, 21.905], [7.349, 2.852, 18.384], [2.604, 3.776, 19.263], [5.797, 5.729, 19.723], [2.227, 4.443, 23.49], [2.492, 0.118, 19.887], [5.729, 2.976, 22.095], [0.1, 7.815, 18.227], [3.978, 5.735, 23.856], [0.475, 1.858, 22.388], [3.991, 8.543, 23.916], [9.774, 1.352, 15.29], [1.526, 9.336, 18.648], [5.73, 4.445, 23.484], [7.485, 8.544, 23.914], [5.736, 8.228, 22.093], [7.557, 8.1, 18.518], [0.679, 7.077, 20.262], [9.228, 5.704, 21.909], [2.068, 5.644, 19.786], [3.923, 6.421, 20.158], [9.238, 9.696, 23.485], [9.238, 8.226, 22.101], [1.404, 6.272, 17.875], [7.684, 4.401, 19.919], [7.271, 9.68, 19.734], [0.49, 8.54, 23.922], [7.238, 7.044, 20.31], [4.047, 2.682, 18.235], [0.859, 2.735, 18.433], [7.48, 1.86, 22.384], [5.738, 9.693, 23.485], [5.846, 6.986, 18.094], [6.329, 9.244, 17.009], [5.732, 0.451, 21.902], [7.476, 5.736, 23.862], [7.485, 7.111, 22.389], [3.982, 0.484, 23.858], [2.226, 2.972, 22.104], [9.234, 0.45, 21.898], [2.221, 5.7, 21.906], [9.521, 8.28, 12.773], [2.454, 1.322, 18.26], [5.723, 0.793, 14.955], [2.982, 0.905, 14.185], [0.479, 5.733, 23.866], [2.236, 9.693, 23.49], [0.682, 2.674, 14.654], [9.227, 2.978, 22.096], [6.927, 0.125, 16.045], [1.646, 9.994, 16.938], [6.943, 3.391, 12.329], [5.916, 4.29, 13.399], [8.682, 3.052, 14.965], [7.905, 4.296, 17.165], [9.118, 5.57, 15.076], [3.465, 6.083, 16.603], [3.641, 7.604, 11.52], [7.893, 1.318, 16.93], [3.278, 9.447, 16.625], [4.556, 3.216, 13.659], [4.32, 1.873, 14.764], [0.217, 4.378, 19.802], [8.823, 7.83, 16.889], [0.643, 8.636, 16.324], [5.919, 7.499, 13.493], [6.576, 4.65, 14.974], [9.364, 2.292, 18.653], [0.054, 4.281, 13.562], [4.768, 7.826, 14.743], [0.489, 0.901, 16.901], [9.335, 8.01, 14.841], [9.199, 5.248, 20.036], [5.508, 4.002, 18.737]]}, "structure_after_r2SCAN": {"cell_angstrom": [10.5, 10.5, 29.0], "elements": "Si O Si O O O O O O Si O O Si O O O Si O O O Si O O O Si O O O O O Si O Si Si Si Si Si Si O O O O O Si Si O O O Si O O Si O Si Si O O Si O Si O O O O Si O O O O O Si O O O O Hf O O O O Hf O O Hf O Hf Hf O O O O O Hf O Hf O Hf O Hf Hf Hf O Hf O Hf O Hf O Hf O O Hf O O Hf O Hf O O O O O O Hf Hf Hf Hf O O O O Hf O O O O O O O O O Hf O O Ge Ge O Ge O O O O O O O O Ge O O O Ge O O Pa O O Pa Ge O", "tags": "1101011001111011100000001111101011110001110010010010100110011011100100011222211212221212111121121112121222112221121122111211122112222222111122121111111111111111111111111", "positions_angstrom": [[7.751, 4.717, 15.598], [9.102, 2.51, 12.787], [9.562, 9.841, 6.365], [6.845, 7.771, 14.421], [8.583, 8.67, 5.757], [3.372, 3.042, 16.123], [1.336, 1.359, 11.864], [3.155, 3.699, 7.921], [9.185, 4.072, 5.661], [1.382, 5.816, 16.507], [3.683, 0.846, 9.106], [2.075, 9.442, 12.744], [7.273, 8.014, 9.658], [2.905, 9.26, 7.653], [4.464, 8.688, 9.428], [5.453, 2.988, 9.632], [3.294, 9.77, 9.096], [1.441, 1.63, 7.356], [7.373, 2.01, 5.84], [2.531, 6.176, 7.37], [7.741, 3.559, 6.292], [5.068, 5.57, 7.65], [2.299, 7.861, 5.43], [6.284, 1.317, 8.112], [1.632, 0.443, 13.168], [1.228, 2.892, 9.634], [8.694, 7.494, 10.287], [3.38, 2.713, 11.013], [7.361, 0.705, 12.317], [8.574, 0.166, 7.382], [6.325, 10.207, 11.537], [7.752, 3.458, 7.947], [4.443, 7.254, 10.221], [6.895, 2.559, 9.01], [4.425, 1.833, 10.182], [7.763, 2.251, 11.912], [7.122, 0.737, 6.855], [2.515, 6.272, 5.753], [0.587, 4.054, 7.376], [0.252, 0.214, 14.0], [5.159, 0.749, 11.128], [3.676, 5.908, 9.681], [2.121, 0.061, 5.452], [1.067, 1.28, 5.787], [9.641, 7.335, 11.601], [4.037, 5.784, 5.276], [10.129, 0.573, 5.453], [2.098, 9.467, 10.138], [3.575, 5.255, 8.205], [0.416, 9.106, 6.877], [8.71, 9.684, 18.939], [7.108, 8.424, 6.456], [5.319, 6.038, 12.646], [5.492, 5.781, 6.09], [1.964, 9.177, 6.327], [6.071, 7.032, 10.225], [7.052, 9.516, 10.262], [1.657, 3.068, 8.092], [7.347, 8.009, 8.016], [1.77, 2.763, 11.165], [0.721, 7.6, 11.325], [6.373, 9.893, 6.297], [1.009, 4.276, 16.983], [1.259, 4.018, 12.03], [2.063, 8.503, 11.441], [0.985, 2.749, 5.078], [1.237, 5.369, 5.205], [7.88, 2.27, 10.273], [6.233, 7.219, 5.824], [6.572, 4.59, 5.764], [0.334, 4.105, 5.775], [5.648, 9.037, 12.426], [8.34, 6.902, 18.792], [1.414, 8.654, 22.032], [-0.349, 3.72, 23.847], [3.163, 7.54, 22.319], [4.909, 6.134, 21.833], [-0.245, 1.72, 20.112], [3.176, 2.06, 20.238], [6.667, 0.914, 23.784], [4.818, 0.745, 19.761], [3.159, 3.724, 23.845], [-0.342, 0.911, 23.79], [3.157, 2.289, 22.32], [7.969, 10.565, 15.181], [-0.337, 7.537, 22.325], [8.254, 1.009, 19.558], [6.655, 3.723, 23.843], [6.593, 2.124, 20.186], [0.885, 5.997, 14.99], [3.319, 10.002, 19.624], [4.813, 1.975, 18.164], [8.406, 4.873, 23.42], [9.504, 5.83, 12.215], [3.914, 8.188, 16.497], [1.402, 0.877, 21.835], [6.534, 3.314, 18.374], [1.847, 4.258, 19.339], [4.992, 6.166, 19.663], [1.405, 4.872, 23.42], [1.673, 0.595, 19.783], [4.907, 3.405, 22.025], [-0.63, 8.215, 18.22], [3.156, 6.164, 23.786], [-0.347, 2.287, 22.318], [3.17, 8.972, 23.847], [9.494, 1.57, 14.746], [0.807, 9.761, 18.48], [4.908, 4.874, 23.414], [6.663, 8.973, 23.845], [4.914, 8.657, 22.024], [6.834, 8.513, 18.494], [-0.091, 7.538, 20.189], [8.406, 6.133, 21.84], [1.333, 6.116, 19.752], [3.15, 6.923, 20.121], [8.416, 10.125, 23.416], [8.417, 8.655, 22.032], [0.654, 6.622, 17.809], [6.865, 4.83, 19.886], [6.441, 10.122, 19.623], [-0.332, 8.97, 23.852], [6.457, 7.462, 20.256], [3.194, 3.199, 18.058], [0.084, 3.258, 18.521], [6.658, 2.289, 22.314], [4.916, 10.122, 23.415], [5.136, 7.39, 18.043], [5.7, 9.543, 16.854], [4.911, 0.88, 21.833], [6.654, 6.166, 23.792], [6.663, 7.54, 22.32], [3.16, 0.914, 23.789], [1.404, 3.401, 22.035], [8.412, 0.88, 21.829], [1.4, 6.129, 21.837], [9.178, 8.33, 12.82], [1.628, 1.858, 18.227], [5.475, 1.377, 15.076], [2.832, 1.053, 14.082], [-0.343, 6.162, 23.797], [1.415, 10.122, 23.421], [0.57, 2.904, 14.495], [8.405, 3.407, 22.027], [6.51, 0.473, 16.153], [0.976, 10.211, 16.721], [6.699, 3.446, 12.258], [5.648, 4.408, 13.254], [8.625, 3.389, 15.246], [7.259, 4.66, 17.126], [8.72, 5.947, 15.129], [2.87, 6.457, 16.726], [3.444, 7.609, 11.496], [7.185, 1.408, 17.481], [2.632, 9.723, 16.461], [4.227, 3.456, 13.524], [3.951, 2.212, 14.728], [-0.547, 4.85, 19.829], [8.151, 8.238, 16.881], [0.024, 8.774, 16.221], [5.41, 7.625, 13.43], [6.346, 4.737, 14.796], [8.618, 2.867, 18.646], [-0.099, 4.512, 13.594], [4.19, 7.909, 14.62], [-0.097, 1.078, 16.531], [8.77, 8.217, 14.882], [8.393, 5.66, 20.004], [4.702, 4.478, 18.636]]}, "run_times": ["melt and quench of 2 cells with the learned potential PET-MAD, 64 runs (169 atoms): 3,075 to 6,263 s each on 4 vCPUs (AMD EPYC, Intel Xeon).", "r²SCAN relaxation, 128 runs (169 atoms): 196 to 2,552 s each on 16 vCPUs (AMD EPYC, Intel Xeon).", "HSE06 single point, 4 runs (169 atoms): 433 to 587 s each on 16 vCPUs (AMD EPYC)."]}